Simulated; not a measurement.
{"formula": "Cs8H3Br4Cl", "space_group": "R-3m", "property": "effective masses", "method": {"name": "r²SCAN+rVV10 without spin–orbit coupling or phonons, as the bare bands' conductivity masses, averaged over each edge's carriers at 300 K", "program": "The DFT code and BoltzTraP2 26.3.1", "known_error": "We have no test on bands as narrow as its holes', whose masses depend strongly on the functional, and whose real carriers often hop as small polarons, while in our tests the electrons' masses of 12 semiconductors were 8% off HSE06's."}, "notes": ["A carrier's mass is the harmonic mean over directions.", "The distance to the next band is the least at one k-point, among the states within 0.1 eV of the edge.", "A density-of-states mass gives the effective density of states at 300 K, and can lie under the conductivity mass where a band isn't parabolic.", "Spin–orbit coupling splits a degenerate valence top, and can make the holes' density-of-states mass lighter.", "The calculated cell is nearly 4 copies of a smaller one. That folds the bands, so the next band can be the same one, brought from another wavevector.", "The remaining notes are on the crystal's structure and ground state.", "The gap in r²SCAN+rVV10 is typically 20 to 30% too narrow, by our tests."], "structure": {"cell": {"a": 9.71, "c": 23.945}, "sites": [["Cs", "6c", 0, 0, 0.2396], ["Cs", "18h", 0.1615, 0.8385, 0.0926], ["H", "9d", 0.5, 0, 0.5], ["Br", "3a", 0, 0, 0], ["Br", "9e", 0.5, 0, 0], ["Cl", "3b", 0, 0, 0.5]], "relaxed_in": "r²SCAN+rVV10", "starting_structure": "a calculated one from the Alexandria database"}, "values": {"electron_mass_mₑ": 0.64, "electron_masses_by_direction_mₑ": {"in the ab plane": 0.59, "along c": 0.77}, "electron_density_of_states_mass_mₑ": 0.62, "effective_density_of_conduction_states_at_300_K_per_cm3": 1.2e+19, "distance_to_the_next_conduction_band_eV": 0.19, "hole_mass_mₑ": 15, "hole_masses_by_direction_mₑ": {"in the ab plane": 14, "along c": 21}, "hole_density_of_states_mass_mₑ": 13, "effective_density_of_valence_states_at_300_K_per_cm3": 1.1e+21, "distance_to_the_next_valence_band_eV": 0.0}, "ground_state": {"method": "r²SCAN+rVV10", "program": "dft", "energy_above_hull_meV_per_atom": 45, "magnetic_order": "none"}, "notes_on_the_results": {"notes": ["Two bands meet at the valence top, to within 5 meV."]}, "run_times": {"this_property": ["r²SCAN+rVV10 single point with band energies, 5 runs (16 atoms, 16 k-points): from 6 s (bands at 16 k-points) to 59 s (bands at 320 k-points) on 16 vCPUs, summing to 2.2 min.", "BoltzTraP2, band interpolation and Boltzmann transport (16 atoms, 7 bands, 148 irreducible k-points): 3 s on 4 vCPUs (Intel Xeon).", "Together these used 35 vCPU-minutes."]}}